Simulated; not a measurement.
{"formula": "NaLiCoBr4", "space_group": "I-4", "property": "orbital make-up of the electronic states", "method": {"name": "r²SCAN+U+rVV10 (U = 2.3 eV on Co), with Löwdin's projections of the states", "program": "our DFT code", "known_error": "In our tests on eleven compounds of Cr to Ni, VASP's U, which acts on other orbitals than our DFT code's, gave the d states 1 to 9 points more of the valence edge, in one made the lowest empty state another band's, and moved the d states' centre up by up to 0.4 eV and the anion's p down by up to 0.6 in the five where those were compared, while another choice of orbitals often changes a share by 10 to 60% of itself."}, "notes": ["Our DFT code projects the states on free atoms' orbitals, made orthogonal by Löwdin's method, and our own script averages over energy, so counts and shares are approximate.", "A shell's centre is the mean energy of the middle 80% of its filled states, over all its element's atoms, and its marks are the means around their 10% and 90% points. Its count includes its share of the bonds, so a formally empty shell has one too.", "Energies are from the valence-band top, and states are counted down to −12 eV, or −17 for Br 4p. A shell may have gaps between its marks, so its centre is a mean and needn't be a level. Weight in a distant band can pull a mark far out, and the centre too.", "The U lowers the filled states of the shell that it acts on and raises the empty ones, so these figures depend on its size.", "The shares of the highest filled and the lowest empty state are means over any states that are degenerate with them. Those within 0.3 eV can differ, since a flatter band nearby can outweigh that state.", "The rest of the states lies in shells that aren't named, such as most elements' outer s, or in no orbital, as between the atoms. Most metals' empty p shells aren't projected on, so their neighbours' counts and shares take in part of that weight.", "These states are calculated without spin–orbit coupling, which would split Br 4p.", "The remaining notes are on the crystal's structure and ground state.", "In our tests on five chlorides and bromides, the gap in r²SCAN with a U was up to 1.5 eV too narrow.", "r²SCAN+U+rVV10 can choose the wrong magnetic order, or give one to a crystal that really has none."], "caution": "The crystal's structure or ground state is in some doubt; see the notes after the results.", "values": {"filled_shells": {"Co 3d": {"electrons_per_atom": 7.3, "centre_eV": -3.16, "lower_mark_eV": -4.7, "upper_mark_eV": -0.7}, "Br 4p": {"electrons_per_atom": 5.6, "centre_eV": -1.47, "lower_mark_eV": -3.0, "upper_mark_eV": -0.5}}, "shares_within_0.3_eV_of_the_valence_band_top_percent": {"Br 4p": 87, "Co 3d": 12, "the rest": 2}, "shares_within_0.3_eV_of_the_conduction_band_bottom_percent": {"Co 3d": 86, "Br 4p": 10, "the rest": 4}, "shares_of_the_highest_filled_state_percent": {"Br 4p": 91, "Co 3d": 8}, "shares_of_the_lowest_empty_state_percent": {"Co 3d": 88, "Br 4p": 7, "the rest": 4}, "other_spins_edge_below_the_valence_band_top_eV": 0.27, "other_spins_edge_above_the_conduction_band_bottom_eV": 1.31, "top_and_bottom_have_opposite_spins": true}, "structure": {"cell": {"a": 6.711, "c": 8.945}, "sites": [["Na", "2a", 0, 0, 0], ["Li", "2b", 0, 0, 0.5], ["Co", "2c", 0, 0.5, 0.25], ["Br", "8g", 0.212, 0.2487, 0.3637]], "relaxed_in": "r²SCAN+U+rVV10 (U = 2.3 eV on Co)", "starting_structure": "a calculated one from the Alexandria database"}, "ground_state": {"method": "r²SCAN+U+rVV10", "program": "our DFT code", "energy_above_hull_meV_per_atom": 65, "magnetic_order": "ferromagnetic", "kind_of_order_is_decided_in_this_method": false}, "notes_on_the_results": {"notes": ["The remaining notes are on the crystal's structure and ground state.", "The magnetic order is undecided, since the lowest states are too close to rank with confidence.", "The gap depends on the order: in r²SCAN+U+rVV10 and on the same k-points, another state, with opposed spins and no net moment, has a gap that is 0.09 eV wider.", "The electrons with a U may settle in several states, and this is the lowest that a search found in this cell."]}, "run_times": {"this_property": ["Our DFT code, r²SCAN+U+rVV10 single point with density of states (7 atoms, 6×6×6 k-mesh, 12×12×12 k-mesh for the density of states, spin-polarised): 43 s on 16 vCPUs (AMD EPYC)."]}}